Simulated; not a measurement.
{"formula": "KAlMo2O8", "space_group": "P-3m1", "property": "Seebeck coefficient against doping and temperature", "of": {"carriers": "holes"}, "method": {"name": "Boltzmann equation at a constant relaxation time, on HSE06's bands with spin–orbit coupling, as our own script fitted them to its levels and r²SCAN's", "program": "The DFT code and BoltzTraP2 26.3.1", "known_error": "In our only tests with gaps over 1 eV in r²SCAN, on three oxides and TiCoSb, whose gaps reach 2.2 eV, it fell short of all 14 measured coefficients, typically by a third."}, "notes": ["BoltzTraP2 interpolated the bands from 88 k-points that symmetry leaves distinct, and misses further points near the edges by about 1 meV.", "Each mass is that of one parabolic band with as many holes and the same conductivity or Seebeck coefficient.", "While one sign of carrier conducts, the coefficient depends on how the relaxation time changes with energy, and not on its length. The second set of values has scattering in proportion to the density of states, which in doped crystals missed measurements by more, nearly always falling short, and sometimes had the wrong sign.", "Doping only moves the Fermi level in the static crystal's bands, which is crude at 10²¹ per cm³. Phonon drag and polarons are left out, and whether the crystal can be so doped or so heated isn't calculated.", "The remaining notes are on the crystal's structure and ground state.", "In a wide-gap oxide of Ti, V, Nb, Ta, Mo or W, the gap in r²SCAN is typically 0 to 15% below the measured edge of absorption, by our tests."], "caution": "Some of these results are doubtful; see the notes after them.", "values": {"net_doping_per_cm3": [1e+18, 1e+19, 1e+20, 1e+21], "seebeck_coefficient_microvolt_per_K": {"300 K": [664, 466, 270, 109], "600 K": [766, 567, 371, 188], "900 K": [825, 627, 429, 238]}, "seebeck_coefficient_with_scattering_by_density_of_states_microvolt_per_K": {"300 K": [632, 434, 235, 36], "600 K": [697, 499, 301, 109], "900 K": [752, 554, 356, 165]}, "seebeck_coefficient_by_axis_microvolt_per_K": {"a": {"300 K": [660, 462, 265, 100], "600 K": [757, 559, 362, 180], "900 K": [818, 620, 423, 232]}, "c": {"300 K": [964, 766, 562, 272], "600 K": [889, 691, 490, 269], "900 K": [887, 688, 489, 284]}}, "conductivity_over_relaxation_time_1e18_per_ohm_m_s": {"300 K": [0.01, 0.1, 1.0, 9.0], "600 K": [0.0082, 0.082, 0.81, 7.4], "900 K": [0.0065, 0.065, 0.64, 6.0]}, "conductivity_over_relaxation_time_by_axis_1e18_per_ohm_m_s": {"a": {"300 K": [0.015, 0.15, 1.5, 13], "600 K": [0.012, 0.12, 1.1, 10], "900 K": [0.0088, 0.088, 0.87, 8.0]}, "c": {"300 K": [0.00037, 0.0038, 0.043, 1.5], "600 K": [0.0016, 0.016, 0.17, 2.1], "900 K": [0.0019, 0.019, 0.19, 2.0]}}, "fermi_level_below_the_valence_band_top_eV": {"300 K": [-0.14, -0.08, -0.02, 0.08], "600 K": [-0.34, -0.22, -0.1, 0.03], "900 K": [-0.57, -0.39, -0.21, -0.02]}, "conductivity_mass_in_electron_masses": {"300 K": [2.8, 2.8, 2.8, 3.1], "600 K": [3.4, 3.4, 3.5, 3.8], "900 K": [4.3, 4.3, 4.4, 4.7]}, "seebeck_mass_in_electron_masses": {"300 K": [3.8, 3.7, 3.7, 4.0], "600 K": [4.1, 4.1, 4.1, 4.3], "900 K": [4.3, 4.4, 4.4, 4.4]}, "highest_power_factor_over_relaxation_time_1e10_W_per_m_K2_s": {"300 K": 11, "600 K": 26, "900 K": 34}, "doping_at_that_power_factor_per_cm3": {"300 K": 1e+21, "600 K": 1e+21, "900 K": 1e+21}, "seebeck_coefficient_at_that_power_factor_microvolt_per_K": {"300 K": 109, "600 K": 188, "900 K": 238}, "gap_of_these_bands_eV": 5.42}, "structure": {"cell": {"a": 5.554, "c": 7.024}, "sites": [["K", "1a", 0, 0, 0], ["Al", "1b", 0, 0, 0.5], ["Mo", "2d", "1/3", "2/3", 0.2618], ["O", "2d", "1/3", "2/3", 0.0166], ["O", "6i", 0.158, 0.842, 0.341]], "relaxed_in": "r²SCAN", "starting_structure": "a calculated one from the Materials Project"}, "ground_state": {"method": "r²SCAN", "program": "dft", "energy_above_hull_meV_per_atom": 0, "magnetic_order": "none"}, "notes_on_the_results": {"notes": ["The bands are r²SCAN's, corrected by a fit to HSE06's own levels at 54 k-points. Near the edges the fit misses a point that is left out of it by about 1 meV, on average.", "The bands have a gap of 5.42 eV, against a gap of 4.35 eV in r²SCAN with spin–orbit coupling.", "Within 0.3 eV of their top, the valence bands have maxima at Γ (one valley), at M (3 valleys, 0.10 eV lower), at a point near k = (0, 0.17, 0.18) (6 valleys, 0.20 eV lower), at A (one valley, 0.24 eV lower) and further off at other points. Here k is in the reciprocal axes of the conventional cell. Valleys with a barrier of under 15 meV between them count as one.", "The values without an axis are for grains of all orientations side by side. It can conduct under 5% as well along c as it does at best, so the coefficient there is of little use.", "The highest power factor is sought among the dopings of 10¹⁷ to 10²¹ per cm³ that give the coefficient the carriers' own sign, and leave the Fermi level within 0.5 eV of the gap. At 300, 600 and 900 K it is still rising at one of those limits."]}, "run_times": {"this_property": ["r²SCAN+SOC single point with band energies, 3 runs (12 atoms, 4×4×4 k-mesh): from 7 s (bands at 6 k-points) to 20 s (bands at 88 k-points) on 16 vCPUs (AMD EPYC), summing to 38 s.", "Gaussian-process model of a hybrid's correction to the bands, 3 runs: 1 to 2 s each on 4 vCPUs, summing to 4 s.", "HSE06+SOC single point with band energies, 2 runs (12 atoms, 18 k-points, light settings): 82 s (bands at 20 k-points) and 1.9 min (bands at 28 k-points) on 16 vCPUs (AMD EPYC).", "BoltzTraP2, band interpolation and Boltzmann transport (12 atoms, 12 bands, 88 irreducible k-points): 4 s on 4 vCPUs (AMD EPYC).", "BoltzTraP2, band interpolation and search for valleys (12 atoms, 12 bands, 88 irreducible k-points): 2 s on 4 vCPUs (AMD EPYC).", "Together these used 63 vCPU-minutes."]}}